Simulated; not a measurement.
{"formula": "NiMoO4·H2O", "space_group": "C2/c", "property": "electric field gradients and quadrupole couplings", "method": {"name": "r²SCAN+U (U = 2.4 eV on Ni and 2.7 eV on Mo)", "program": "our DFT code", "known_error": "In our tests on 74 crystals, none a known magnet or with a U, 83 quadrupole couplings lay typically 10% from the measured ones, but small ones can be far off, and in four salts with nearly degenerate d orbitals Fe's Mössbauer splittings were mostly 1.6 to 3 times too large."}, "notes": ["The gradients are for atoms at rest. Vzz is the tensor's principal value of largest size. A coupling is the size of eQVzz/h, for the isotope's tabulated quadrupole moment Q (Stone, IAEA, INDC(NDS)-0833, 2021). A site's number counts its element's sites in the structure's order.", "The gradient at Ni is less sure than the known error says. In our repeats of gradients over 0.3 × 10²¹ V/m² that passed our other checks, our DFT code's and VASP's sizes differed by over a quarter at 17 of 48 sites of Ni and 12 of 44 of Ir, against 4% of all others.", "The gradients are those of the magnetic state, whose order, uneven filling of the orbitals or slight distortion can give a site a gradient or an asymmetry that the structure's symmetry forbids. Where it makes a site's atoms differ, the largest is given. An NQR line leaves out the hyperfine field of that order, which would split it.", "Our tests had no ²H. Where water or a CH₃, NH₃ or NH₄ group turns, a measured coupling is an average, and can be far smaller.", "The remaining notes are on the crystal's structure and ground state.", "In our tests on oxides of divalent Mn or Ni, the gap in r²SCAN with a U was mostly too narrow, by up to 1.8 eV.", "r²SCAN+U can choose the wrong magnetic order, or give one to a crystal that really has none."], "caution": "Some of these results are doubtful; see the notes after them.", "structure": {"cell": {"a": 7.071, "b": 8.534, "c": 7.778, "beta": 117.77}, "sites": [["Ni", "4a", 0, 0, 0], ["Mo", "4e", 0, 0.3193, 0.25], ["O", "4e", 0, 0.8806, 0.25], ["O", "8f", 0.1244, 0.2041, 0.1412], ["O", "8f", 0.202, 0.435, 0.4292], ["H", "8f", 0.1249, 0.1898, 0.8062]], "relaxed_in": "r²SCAN+U (U = 2.4 eV on Ni and 2.7 eV on Mo)", "starting_structure": "a calculated one from the Open Quantum Materials Database"}, "values": {"sites": {"Ni": {"Vzz_1e21_V_per_m2": 6.38, "asymmetry": 0.3, "isotope": "61Ni", "quadrupole_coupling_size_MHz": 25.0, "highest_NQR_line_MHz": 12.7}, "Mo": {"Vzz_1e21_V_per_m2": -3.12, "asymmetry": 0.98, "isotope": "95Mo", "quadrupole_coupling_size_MHz": 1.66, "highest_NQR_line_MHz": 0.44}, "O1": {"Vzz_1e21_V_per_m2": -10.4, "asymmetry": 0.92, "Vzz_axis": "along c", "isotope": "17O", "quadrupole_coupling_size_MHz": 6.46, "highest_NQR_line_MHz": 1.73}, "O2": {"Vzz_1e21_V_per_m2": -3.32, "asymmetry": 0.79, "Vzz_axis": "at 89° to its shortest bond (to Mo)", "isotope": "17O", "quadrupole_coupling_size_MHz": 2.05, "highest_NQR_line_MHz": 0.562}, "O3": {"Vzz_1e21_V_per_m2": 3.78, "asymmetry": 0.24, "Vzz_axis": "at 26° to its shortest bond (to Mo)", "isotope": "17O", "quadrupole_coupling_size_MHz": 2.34, "highest_NQR_line_MHz": 0.694}, "H": {"Vzz_1e21_V_per_m2": 3.26, "asymmetry": 0.09, "isotope": "2H", "quadrupole_coupling_size_MHz": 0.225, "highest_NQR_line_MHz": 0.174}}}, "ground_state": {"method": "r²SCAN+U", "program": "our DFT code", "energy_above_hull_meV_per_atom": 7, "magnetic_order": "antiferromagnetic"}, "notes_on_the_results": {"notes": ["By Löwdin's projections, O1's p orbital along the axis of Vzz holds 1.88 electrons, and the two across it 1.59 each on average; O2's p orbital along the axis of Vzz holds 1.70 electrons, and the two across it 1.61 each on average; O3's p orbital along the axis of Vzz holds 1.56 electrons, and the two across it 1.67 each on average. These counts move charge from anions to cations, so they compare only between sites with like neighbours, and to about 0.03 electron. In our tests such counts followed large changes of a gradient, but not always those of about 10%.", "Where the asymmetry is near 1, Vzz's sign and axis say little."]}, "run_times": {"this_property": ["Our DFT code, r²SCAN+U single point with electric field gradients (18 atoms, 175 k-points, spin-polarised): 66 s on 16 vCPUs (Intel Xeon).", "Our DFT code, r²SCAN+U single point (18 atoms, 175 k-points, spin-polarised): 66 s on 16 vCPUs (Intel Xeon).", "Together these used 35 vCPU-minutes."]}}